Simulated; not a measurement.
{"formula": "Sr4IrPd", "space_group": "C2/c", "property": "orbital make-up of the electronic states", "method": {"name": "r²SCAN, with Löwdin's projections of the states", "program": "our DFT code", "known_error": "In our tests on 61 crystals, our DFT code and VASP agreed within 0.05 eV on a centre and 1 point on a share nine times in ten, but another choice of orbitals often changes a share by 10 to 60% of itself, and typically moves a centre by 0.1 eV, or by 0.3 for an early metal's d and 0.7 for a metal's p."}, "notes": ["Our DFT code projects the states on free atoms' orbitals, made orthogonal by Löwdin's method, and our own script averages over energy, so counts and shares are approximate.", "A shell's centre is the mean energy of the middle 80% of its filled states, over all its element's atoms, and its marks are the means around their 10% and 90% points. Its count includes its share of the bonds, so a formally empty shell has one too.", "Energies are from the Fermi level, and states are counted down to −12 eV. A shell may have gaps between its marks, so its centre is a mean and needn't be a level. Weight in a distant band can pull a mark far out, and the centre too.", "Densities of states are of both spins, and are converged to about 5%, except beside narrow peaks and in dips. Those at the Fermi level are averaged over about 0.1 eV, so beside a steep edge they take in its tail.", "The rest of the states lies in shells that aren't named, such as most elements' outer s, or in no orbital, as between the atoms. Most metals' empty p shells aren't projected on, so their neighbours' counts and shares take in part of that weight.", "The empty d shell of Sr is projected on for the shares, and not for the counts.", "The d shell of Sr is wide enough to take in part of the neighbours' states, so its weight at the Fermi level can be too high.", "These states are calculated without spin–orbit coupling, which would split Ir 5d."], "structure": {"cell": {"a": 8.844, "b": 13.462, "c": 6.816, "beta": 104.34}, "sites": [["Sr", "8f", 0.0979, 0.1731, 0.0284], ["Sr", "8f", 0.2012, 0.434, 0.4393], ["Ir", "4e", 0, 0.0007, 0.25], ["Pd", "4e", 0, 0.6302, 0.25]], "relaxed_in": "r²SCAN", "starting_structure": "a calculated one from the Alexandria database"}, "values": {"filled_shells": {"Ir 5d": {"electrons_per_atom": 8.8, "centre_eV": -1.82, "lower_mark_eV": -2.4, "upper_mark_eV": -1.1}, "Pd 4d": {"electrons_per_atom": 9.8, "centre_eV": -2.48, "lower_mark_eV": -2.6, "upper_mark_eV": -2.3}}, "states_at_the_fermi_level_per_eV_per_atom": 0.5, "mean_states_per_eV_per_atom_in_ranges_from_the_fermi_level": {"−1.5 to 0 eV": 0.58, "−0.3 to 0 eV": 0.44, "0 to 0.3 eV": 0.5, "0 to 1.5 eV": 0.77}, "shares_at_the_fermi_level_percent": {"Sr 4d": 61, "Ir 5d": 7, "Pd 4d": 3, "the rest": 29}, "states_at_the_fermi_level_per_eV_per_atom_of_its_element": {"Sr 4d": 0.46, "Ir 5d": 0.22, "Pd 4d": 0.088}}, "ground_state": {"method": "r²SCAN", "program": "our DFT code", "energy_above_hull_meV_per_atom": 81, "magnetic_order": "none"}, "notes_on_the_results": {"notes": ["Within 1.5 eV of the Fermi level the density of states, per eV and atom and averaged over about 0.1 eV, is highest (1.03) at +1.10 eV. Within 1.5 eV of the Fermi level it is lowest (0.42) at −0.20 eV."]}, "run_times": {"this_property": ["Our DFT code, r²SCAN single point with density of states, 2 runs (12 atoms, 150 k-points, 810-point k-mesh for the density of states): 56 to 64 s each on 16 vCPUs (AMD EPYC).", "Of these, the runs added for the analysis of the shells (methods run: r²SCAN) used 17 vCPU-minutes.", "Of these, the runs added for the analysis of the Fermi level (methods run: r²SCAN) used 15 vCPU-minutes.", "A calculation may also rest on runs that weren't added for it."]}}